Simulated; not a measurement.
{"formula": "Ni5SbP", "space_group": "P4/mmm", "property": "band gap", "method": {"name": "HSE06, without phonons or spin–orbit coupling", "program": "dft", "known_error": "In our tests HSE06 closed several narrow gaps, of up to 0.3 eV, and an optical one of 0.75 eV. A zero can also be false where the real crystal has a lower symmetry."}, "caution": "Some of these results are doubtful; see the notes after them.", "values": {"band_gap_eV": 0.0, "sizes_of_the_largest_moments_within_atomic_spheres_μB": {"Ni": 0.3}}, "structure": {"cell": {"a": 3.68, "c": 6.286}, "sites": [["Ni", "1a", 0, 0, 0], ["Ni", "4i", 0, 0.5, 0.2975], ["Sb", "1c", 0.5, 0.5, 0], ["P", "1b", 0, 0, 0.5]], "relaxed_in": "r²SCAN", "starting_structure": "a guess, made by putting other elements into another crystal's structure, and relaxing or resizing it with learned potentials"}, "ground_state": {"method": "r²SCAN", "program": "dft", "energy_above_hull_meV_per_atom": 5, "band_gap_eV": 0.0, "band_gap_with_spin_orbit_eV": 0.0, "magnetic_order": "ferromagnetic", "kind_of_order_is_decided_in_this_method": false}, "notes_on_the_results": {"notes": ["Neither spin has a gap at the Fermi level in HSE06.", "HSE06's run for the gap ends with other moments than the ground state's: the net moment per formula unit goes from 0.35 to 1.04 μB.", "The remaining notes are on the crystal's structure and ground state.", "The magnetic order is undecided, since the lowest states are too close to rank with confidence. DFT often gives a metal weak moments that the real one lacks, so this one's may not be real."]}, "run_times": {"this_property": ["HSE06 single point with band energies (7 atoms, 216 k-points, bands at 9 k-points, spin-polarised): 54 s on 16 vCPUs (AMD EPYC)."]}}